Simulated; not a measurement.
{"formula": "Hf2Ir5Ga", "space_group": "Pbam", "property": "optical response and colour of a metal", "method": {"name": "r²SCAN", "program": "dft", "known_error": "In our tests on 21 metals, its reflectance near 633 nm missed the measured one by 4 percentage points in the median, but by 19 to 28 in copper, TiN and AuAl₂, and in an earlier test by 38 in VN."}, "notes": ["The spectrum is that of independent particles, without local fields or spin–orbit coupling. The free electrons' damping isn't calculated, but taken as 0.1 eV. The transitions between bands are smeared by 0.1 eV, and their lifetimes, which would smooth peaks and dips, are left out.", "A reflectance is a flat surface's at normal incidence, and the colour is that of its mirror reflection in daylight. They and ε are means over polarisations. The film is free-standing and has that mean ε, and the sunlight is AM1.5G. The sphere is far smaller than the wavelength, and a value for a range is a mean over photon energy. The dip is the lowest clear local minimum from 390 to 750 nm, and its place is only rough.", "The lowest plasmon is taken as the first energy at which ε₁ rises through zero with an ε₂ under 2, or under 5 if that zero is sharp. The strongest peak of energy loss can lie far higher. Over 8 eV ε₁ often grazes zero, so the plasmon can be many eV wide, and another zero could have counted. Its energy hasn't been tested against measurement."], "values": {"unscreened_plasma_energy_of_free_electrons_eV": 2.44, "least_unscreened_plasma_energy_over_polarisations_eV": 2.17, "polarisation_of_plasmon_and_onset": "along a", "lowest_plasmon_eV": 15.23, "interband_onset_eV": null, "reflectance_percent": {"450 nm": 53, "550 nm": 51, "633 nm": 48, "650 nm": 48}, "permittivity_at_633_nm": {"ε1": 14, "ε2": 20}, "dip_in_reflectance": {"wavelength_nm": 650, "reflectance_percent": 48}, "interband_ε2": {"0.5 eV": 47, "0.75 eV": 41, "1 eV": 34, "1.25 eV": 29, "1.5 eV": 24, "2 eV": 20, "3 eV": 26, "5 eV": 14}, "colour_CIELAB": {"L*": 76, "a*": -1, "b*": -2, "C*": 3}, "sunlight_absorbed_by_an_opaque_piece_percent": 46, "daylight_through_a_10_nm_film_percent": 18, "width_of_hyperbolic_range_eV": 0.0, "absorption_of_a_small_sphere_in_water_um2_per_um3": {"400 to 700 nm": 7.5, "700 to 1350 nm": 3.9}, "mean_interband_ε2_from_800_to_2500_nm": 34}, "structure": {"cell": {"a": 5.537, "b": 11.006, "c": 4.043}, "sites": [["Hf", "4g", 0.2001, 0.1361, 0], ["Ir", "2b", 0, 0, 0.5], ["Ir", "4g", 0.2021, 0.3864, 0], ["Ir", "4h", 0.0474, 0.7524, 0.5], ["Ga", "2d", 0, 0.5, 0.5]], "relaxed_in": "r²SCAN", "starting_structure": "a guess, made by putting other elements into another crystal's structure, and relaxing or resizing it with learned potentials"}, "ground_state": {"method": "r²SCAN", "program": "dft", "energy_above_hull_meV_per_atom": 0, "magnetic_order": "none"}, "notes_on_the_results": {"notes": ["The free electrons' plasma energy is 2.44 eV (2.6 along a, 2.2 along b and 2.5 along c). The plasmon is given for light polarised along a, where the crystal conducts best. That polarisation's ε₁ first rises through zero at 0.32 eV, but with an ε₂ of 87 that is too damped to count as a plasmon. The lowest zero that is sharp, or has little loss, is the plasmon at 15.23 eV.", "Up to 8 eV, the mean ε₂ of the transitions between bands has a local peak of 26 at 2.9 eV. For light polarised along a, the ε₂ of the transitions between bands is already over 1 at 0.3 eV, the lowest energy that is looked at, so no onset is given. A clear window, in which it stays under 1 just above the plasmon, is looked for only where the plasmon lies under 5 eV.", "At 633 nm, depending on the polarisation, it reflects 47% along a, 51% along b and 46% along c, a contrast of 5 points.", "The absorption of a small sphere of it in water has no strong, clear peak between 0.5 and 5 eV, but rises to 39 μm² per μm³ by 5 eV. The sphere's plasmon needs ε₁ near −3.5 and a small ε₂.", "From 3.89 eV to 4.31 eV, ε₁ is negative for one polarisation and positive for another. But to count as hyperbolic it has to be larger in size than ε₂ in both, and no such range is 0.05 eV wide. Within that stretch it comes nearest at 4.00 eV, where ε is 1.9 + 19i along a, 0.71 + 20i along b and −2.6 + 27i along c."]}, "run_times": {"this_property": ["r²SCAN single point with independent-particle optics (16 atoms, 240 k-points, 120-point k-mesh for the optics, 297 bands, k·p interpolation between the k-points): 8.5 min on 4 vCPUs (Intel Xeon)."]}}